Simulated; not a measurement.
{"property": "core-level binding energies and their shifts (XPS)", "surface": "Mo(110), with half a layer of O in threefold hollows (2×1)", "species": "thiophene (thiophene), adsorbed whole. Its S is bonded to 1 Mo of the surface.", "structure_from": "r²SCAN+rVV10 in our DFT code relaxed it, after a search with a learned potential. It's the lowest structure found in which the adsorbate stays whole, and its reactions, which may lead lower, weren't searched for. In that functional it lies at -0.86 eV from the clean slab and the free adsorbate.", "series": ["Core levels after adsorption of aromatic rings on Mo(110), with half a layer of O in threefold hollows (2×1), changing the ring", "Core levels after adsorption of thiophene on metals with adsorbed O, changing the metal, with its usual cover of O", "Core levels after adsorption of thiophene on the metals, nitrides and oxides that meet in selective deposition, changing the surface"], "slab": "The slab was cut from the bulk crystal, with 4 atomic layers. The lowest 2 are held at the bulk's places. Here its cell has 64 Mo, 8 O, 4 C, S and 4 H in all, on 1.12 nm², which makes 0.89 of the added species per nm². The pattern of O is borrowed from W(110).", "definition": "A binding energy is the energy that takes one electron out of that atom's core shell, with the other electrons relaxed and the nuclei held, as in the main line of an X-ray photoelectron spectrum (XPS). It counts from the Fermi level. For a shift from a gas, the clean face's work function is added. A shift is this line less the other, so that a positive one is a higher binding energy. Its initial-state part is the change in the depth of the shell's Kohn–Sham level without a hole, and its final-state part is the rest, which is negative where the hole is better screened. Satellites, multiplets and vibrations are left out.", "method": "Plane-wave PAW DFT in VASP 6.6.1, in r²SCAN, RPBE and PBEsol, all on that one structure, with a cutoff of 450 eV, real-space projectors, Gaussian smearing of 0.15 eV, a Γ-centred 3×3 mesh, and the Coulomb kernel cut off across the vacuum. The PAW files are Mo_sv, O, C, S_GW and H. Each energy is the difference of two self-consistent total energies, with and without the hole (ΔSCF). The hole is spherical and has no spin, and the rest of the core is frozen. The runs have no spin. The electron goes to the Fermi level. Our own classical correction, for a charge and its mirror image with the calculated dipole, takes out the repulsion of the hole's periodic images. Charges are Bader's, from critic2, and count the hole's own. They're only a rough guide to a shift, since a hole makes its atom's basin swell, and the border between two atoms of one element moves easily. So a species' gain of Bader electrons overstates what the hole draws from the slab, most of all where its atom is bonded to the surface. A bond here is a distance within about 0.4 Å of the sum of two covalent radii.", "scale": "The calculation gives only differences, so each functional is made to match one measured line of each element, which no shift depends on: S 2p3/2 at 170.2 eV in H2S gas (as given by Jolly, 1980); C 1s at 290.84 eV in CH4 gas (as given by Wang and Chong, 2025); Mo 3d5/2 at 227.9 eV from the Fermi level in molybdenum (as given by the X-Ray Data Booklet).", "known_errors": "Our lab check was on faces of metals, clean and with atoms or small molecules. r²SCAN missed 19 measured shifts of the substrate's own top atoms by 0.07 eV on average, or 20% of their mean size (RPBE by 0.06 eV and PBEsol by 0.06 eV), and by 0.1 at most, and had the right sign in 15 of the 15 of 0.2 eV or more. It missed 34 binding energies by 0.20 eV on average, or 0.05% (RPBE by 0.26 eV and PBEsol by 0.27 eV), and by 0.7 at most. In a change of those from one species or surface to another it missed by 0.29 eV, or 23% of the changes' mean size. That met our own marks. It had no case like this one, with such a species on this sort of substrate, so these values' errors may be larger. On the molecules by which we chose the PAW files, r²SCAN's shifts differed on average from those of all-electron PySCF, whose whole core relaxes, by 0.29 eV for S (6%; 6 molecules; 0.05 eV in the final-state part alone), 0.05 eV for C (1%; 10 molecules; 0.03 eV in the final-state part alone) and 0.17 eV for Mo (3%; 4 molecules; 0.04 eV in the final-state part alone). In tests on Al, Cu or Ru, a line moved by 0.02 eV on average and 0.07 at most with the holes twice as far apart, at the same coverage (6 holes, in PBEsol); by 0.01 eV on average and 0.02 at most with a finer k-mesh (6 holes, in PBEsol); by 0.04 eV on average and 0.14 at most with a cutoff of 600 eV and exact projectors (6 holes, in r²SCAN). At the top of a tall species the holes' distance moved one by 0.11 eV. No thicker slab of a metal was tested. No shift of a surface species from a free molecule was checked against measurements, and such a one also has the error of the face's vacuum level. The lines are for this coverage, and include the field of the species in the other cells. In three PBEsol tests outside metals, a quarter of the coverage moved a line by 0.14 to 0.37 eV, or 14 to 27% of the species' change to the vacuum level. A line also depends on its structure: bonds 0.02 Å shorter moved one molecule's Hf 4f by 0.22 eV.", "substrate": {"about": "Its own lines are of a hole in a supercell of 64 atoms of the bulk crystal, at the slab's calculated lattice. The scales' crystals have lattices of their own, so even a pure metal's line can differ a little from the one that sets its scale.", "binding_energy_eV": {"Mo 3d5/2": {"r²SCAN": 227.9, "RPBE": 227.9, "PBEsol": 227.9}}, "clean_face's_work_function_eV": {"r²SCAN": 5.09, "RPBE": 4.9, "PBEsol": 5.16}, "work_function_with_the_species_in_r²SCAN_eV": 4.36}, "lines": [{"line": "S 2p3/2", "atom": "S1", "which_is": "S in thiophene, bonded to 2 C, and to Mo of the surface", "atoms_like_it_with_itself": 1, "bond_lengths_ang": {"C": [1.72, 1.73], "surface Mo": [2.74]}, "height_over_the_clean_face's_outermost_heavy_atom_ang": 1.6, "binding_energy_eV": {"r²SCAN": 164.0, "RPBE": 163.99, "PBEsol": 163.96}, "shifts": [{"from": "free thiophene's S bonded to 2 C", "eV": {"r²SCAN": -0.75, "RPBE": -0.89, "PBEsol": -0.78}, "initial-state_part_in_r²SCAN_eV": 1.64, "final-state_part_in_r²SCAN_eV": -2.39}], "in_r²SCAN": {"bader_charge_without_and_with_the_hole_e": [0.16, -0.06], "species'_gain_of_bader_electrons_with_the_hole": 0.51, "correction_for_the_hole's_images_already_included_eV": -0.05}}, {"line": "C 1s", "atom": "C2", "which_is": "C in thiophene, bonded to H, C and S", "atoms_like_it_with_itself": 2, "bond_lengths_ang": {"H": [1.08], "C": [1.36], "S": [1.73]}, "height_over_the_clean_face's_outermost_heavy_atom_ang": 2.0, "binding_energy_eV": {"r²SCAN": 284.49, "RPBE": 284.44, "PBEsol": 284.51}, "shifts": [{"from": "free thiophene's C bonded to H, C and S", "eV": {"r²SCAN": -1.14, "RPBE": -1.29, "PBEsol": -1.15}, "initial-state_part_in_r²SCAN_eV": 1.21, "final-state_part_in_r²SCAN_eV": -2.35}], "in_r²SCAN": {"bader_charge_without_and_with_the_hole_e": [-0.41, -1.3], "species'_gain_of_bader_electrons_with_the_hole": 0.62, "correction_for_the_hole's_images_already_included_eV": -0.03}}, {"line": "C 1s", "atom": "C3", "which_is": "C in thiophene, bonded to H and 2 C", "atoms_like_it_with_itself": 2, "bond_lengths_ang": {"H": [1.08], "C": [1.36, 1.42]}, "height_over_the_clean_face's_outermost_heavy_atom_ang": 2.9, "binding_energy_eV": {"r²SCAN": 284.49, "RPBE": 284.43, "PBEsol": 284.47}, "shifts": [{"from": "free thiophene's C bonded to H and 2 C", "eV": {"r²SCAN": -0.86, "RPBE": -1.01, "PBEsol": -0.89}, "initial-state_part_in_r²SCAN_eV": 1.3, "final-state_part_in_r²SCAN_eV": -2.16}], "in_r²SCAN": {"bader_charge_without_and_with_the_hole_e": [0.0, -1.22], "species'_gain_of_bader_electrons_with_the_hole": 0.58, "correction_for_the_hole's_images_already_included_eV": -0.07}}, {"line": "Mo 3d5/2", "atom": "Mo4", "which_is": "surface Mo bonded to O and 10 Mo, and to S of the species", "atoms_like_it_with_itself": 1, "bond_lengths_ang": {"O": [2.1], "Mo": "2.60 to 3.24", "species S": [2.74]}, "height_over_the_clean_face's_outermost_heavy_atom_ang": -1.1, "binding_energy_eV": {"r²SCAN": 228.08, "RPBE": 228.03, "PBEsol": 228.04}, "shifts": [{"from": "the substrate's own line", "eV": {"r²SCAN": 0.18, "RPBE": 0.13, "PBEsol": 0.14}, "initial-state_part_in_r²SCAN_eV": 0.34, "final-state_part_in_r²SCAN_eV": -0.16}], "in_r²SCAN": {"bader_charge_without_and_with_the_hole_e": [0.42, -0.01], "correction_for_the_hole's_images_already_included_eV": 0.0}}], "agreement_of_the_functionals": {"shifts_whose_sign_they_agree_on": 4, "shifts_whose_sign_they_disagree_on": 0, "their_mean_span": "0.12 eV, or 17% of the shifts' mean size"}, "clean_face's_top_atoms'_binding_energies_in_r²SCAN_eV": ["Mo bonded to 2 O and 10 Mo, 1.1 Å deep: 228.29", "Mo bonded to O and 10 Mo, 1.2 Å deep: 228.05", "Mo bonded to 14 Mo, 3.4 Å deep: 228.01"], "structure": {"about": "In Å, with z along the outward normal. The atoms with lines are numbered, and the rest of the species and the slab's nearest atoms follow.", "cell_ang": [[10.891, 0.0, 0.0], [-3.63, 10.268, 0.0], [0.0, 0.0, 22.0]], "atoms": ["S1 0.00 0.00 0.00", "C2 -0.24 1.67 0.40", "C3 -2.14 0.61 1.25", "Mo4 0.49 0.09 -2.70", "C -1.42 1.83 1.07", "C -1.51 -0.46 0.70", "H -1.76 2.79 1.43", "H -3.09 0.54 1.75", "H -1.83 -1.49 0.66", "H 0.52 2.39 0.16", "O 2.02 1.02 -1.61", "O 1.05 3.55 -1.65", "O -2.63 -1.63 -1.65", "Mo -2.10 0.01 -2.76", "Mo 1.42 -2.44 -2.81", "Mo -0.29 -1.21 -5.00", "Mo -0.39 2.70 -2.82", "Mo 1.53 1.35 -4.96", "Mo 3.36 0.03 -2.76", "O 2.84 -1.60 -1.62", "Mo -1.19 1.34 -5.00", "Mo -1.18 -2.56 -2.76", "Mo 2.47 2.60 -2.77", "O -3.52 0.96 -1.64", "Mo 2.43 -1.21 -4.95", "O -1.70 -4.18 -1.63"]}, "run_times": ["the ground state of a slab in VASP, in PBEsol and then RPBE and then r²SCAN (81 atoms): 2,553 s on 16 vCPUs (AMD EPYC).", "a core hole of a slab in VASP, in PBEsol and then RPBE and then r²SCAN, 4 runs (81 atoms): 2,881 to 4,767 s each on 16 vCPUs (AMD EPYC, Intel Xeon)."]}